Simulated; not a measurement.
{"formula": "Nb4Zn2C", "space_group": "Fd-3m", "property": "optical response and colour of a metal", "method": {"name": "r²SCAN", "program": "dft", "known_error": "In our tests on 21 metals, its reflectance near 633 nm missed the measured one by 4 percentage points in the median, but by 19 to 28 in copper, TiN and AuAl₂, and in an earlier test by 38 in VN."}, "notes": ["The spectrum is that of independent particles, without local fields or spin–orbit coupling. The free electrons' damping isn't calculated, but taken as 0.1 eV. The transitions between bands are smeared by 0.1 eV, and their lifetimes, which would smooth peaks and dips, are left out.", "A reflectance is a flat surface's at normal incidence, and the colour is that of its mirror reflection in daylight. They and ε are means over polarisations. The film is free-standing and has that mean ε, and the sunlight is AM1.5G. The sphere is far smaller than the wavelength, and a value for a range is a mean over photon energy.", "The lowest plasmon is taken as the first energy at which ε₁ rises through zero with an ε₂ under 2, or under 5 if that zero is sharp. The strongest peak of energy loss can lie far higher. Over 8 eV ε₁ often grazes zero, so the plasmon can be many eV wide, and another zero could have counted. Its energy hasn't been tested against measurement."], "structure": {"origin_choice": 2, "cell": {"a": 11.873}, "sites": [["Nb", "16c", 0, 0, 0], ["Nb", "48f", 0.4352, 0.125, 0.125], ["Zn", "32e", 0.2141, 0.2141, 0.2141], ["C", "16d", 0.5, 0.5, 0.5]], "relaxed_in": "r²SCAN", "starting_structure": "a calculated one from the Materials Project"}, "values": {"unscreened_plasma_energy_of_free_electrons_eV": 2.12, "lowest_plasmon_eV": 19.51, "interband_onset_eV": null, "reflectance_percent": {"450 nm": 55, "550 nm": 55, "633 nm": 59, "650 nm": 60}, "permittivity_at_633_nm": {"ε1": -1.0, "ε2": 27}, "interband_ε2": {"0.5 eV": 78, "0.75 eV": 41, "1 eV": 43, "1.25 eV": 37, "1.5 eV": 31, "2 eV": 26, "3 eV": 18, "5 eV": 9.5}, "plasmonic_quality_−ε1/ε2_at_633_nm": 0.04, "colour_CIELAB": {"L*": 79, "a*": 3, "b*": 1, "C*": 3}, "sunlight_absorbed_by_an_opaque_piece_percent": 41, "daylight_through_a_10_nm_film_percent": 19, "absorption_of_a_small_sphere_in_water_um2_per_um3": {"400 to 700 nm": 12, "700 to 1350 nm": 4.1}, "mean_interband_ε2_from_800_to_2500_nm": 43}, "ground_state": {"method": "r²SCAN", "program": "dft", "energy_above_hull_meV_per_atom": 74, "magnetic_order": "none"}, "notes_on_the_results": {"notes": ["The mean ε₁ first rises through zero at 0.75 eV, but with an ε₂ of 42 that is too damped to count as a plasmon. The lowest zero that is sharp, or has little loss, is the plasmon at 19.51 eV.", "Up to 8 eV, the mean ε₂ of the transitions between bands has a local peak of 8.0 at 7.4 eV. It is already over 1 at 0.3 eV, the lowest energy that is looked at, so no onset is given. A clear window, in which it stays under 1 just above the plasmon, is looked for only where the plasmon lies under 5 eV.", "The absorption of a small sphere of it in water has no strong, clear peak between 0.5 and 5 eV, but rises to 53 μm² per μm³ by 5 eV. The sphere's plasmon needs ε₁ near −3.5 and a small ε₂."]}, "run_times": {"this_property": ["r²SCAN single point with independent-particle optics (28 atoms, 6×6×6 k-mesh, 207 empty bands): 24 min on 16 vCPUs (AMD EPYC)."]}}